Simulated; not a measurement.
{"formula": "RbKPdSe2", "space_group": "Imm2", "property": "band gap", "method": {"name": "HSE06, without phonons or spin–orbit coupling, but for the values that name the coupling", "program": "dft", "known_error": "In our tests on nine compounds of Pd, Pt or Ir without moments, none an oxide, fluoride or chloride, HSE06 missed the measured gap by 0.3 eV on average, either way."}, "notes": ["HSE06's band edges were sought on its k-mesh, at points where the ground state's bands lie at or near their edges, and where its own levels pointed to a narrower gap. So a place that symmetry doesn't fix is usually taken from those bands, and is only rough.", "Coordinates of k are in the reciprocal axes of the conventional cell."], "values": {"band_gap_eV": 1.74, "gap_type": "indirect", "valence_top_at": "Γ", "conduction_bottom_at": "near k = (0.27, 0.5, 0)", "least_direct_gap_eV": 2.42, "least_direct_gap_at": "near k = (0.24, 0.5, 0.01)", "band_gap_with_spin_orbit_eV": 1.73}, "structure": {"cell": {"a": 3.771, "b": 7.494, "c": 9.815}, "sites": [["Rb", "2a", 0, 0, 0], ["K", "2a", 0, 0, 0.3913], ["Pd", "2b", 0, 0.5, 0.1937], ["Se", "4d", 0, 0.2181, 0.6938]], "relaxed_in": "r²SCAN+rVV10", "starting_structure": "a calculated one from the Open Quantum Materials Database"}, "ground_state": {"method": "r²SCAN+rVV10", "program": "dft", "energy_above_hull_meV_per_atom": 6, "band_gap_eV": 1.1, "magnetic_order": "none"}, "notes_on_the_results": {"notes": ["The gap with spin–orbit coupling is HSE06's, less the 0.01 eV that the coupling takes from the gap in r²SCAN on this structure."]}, "run_times": {"this_property": ["HSE06 single point with band energies (5 atoms, 135 k-points, bands at 8 k-points): 21 s on 16 vCPUs (AMD EPYC).", "r²SCAN single point, 2 runs (5 atoms): 9 s (72 k-points) and 11 s (288 k-points) on 4 vCPUs.", "r²SCAN single point with band energies, 3 runs (5 atoms, 72 k-points): from 10 s (bands at 26 k-points) to 22 s (bands at 52 k-points) on 4 vCPUs, summing to 47 s.", "r²SCAN+SOC single point with band energies (5 atoms, 72 k-points, with a search for the band edges over many further k-points): 15 s on 16 vCPUs (AMD EPYC).", "Together these used 14 vCPU-minutes.", "Of these, the runs added for a study of the band edges with spin–orbit coupling (methods run: r²SCAN, r²SCAN+SOC) used 8.5 vCPU-minutes.", "A calculation may also rest on runs that weren't added for it."]}}